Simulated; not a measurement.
{"formula": "CaMg2BiP", "space_group": "P3m1", "property": "second-order optical susceptibility", "method": {"name": "r²SCAN perturbation theory to third order, for the electrons at low frequency with the ions held, on the structure from r²SCAN+rVV10", "program": "The DFT code, with our own scripts for the figures over directions", "known_error": "In our tests on CdTe, ZnGeP₂, GaAs and ZnO, whose gaps in r²SCAN are under 1.5 eV, the largest entries were 1.2, 1.2, 1.35 and 3.2 times those measured with infrared light (ZnO's by Zu et al., arXiv:2304.14532), and a smaller entry was far rougher."}, "notes": ["The response has local fields but no excitons, and keeps r²SCAN's own gap, which is about 1.1 eV on its k-mesh, though a mesh can miss the band edges.", "d is half of χ⁽²⁾, in Voigt's notation with x along a and z along c. Symmetry, and Kleinman's at low frequency, gives the entries that aren't listed, and all change sign in the inverted crystal.", "A powder's d is Kurtz and Perry's root mean square over orientations, which ignores phase matching. The largest d is a size, without its sign.", "If spin–orbit coupling, which this response leaves out, makes the real gap narrower than r²SCAN's is without it, the electrons' response is probably larger, and if it closes or inverts the gap these values don't hold.", "The tests that give the known error had no compound of Bi.", "The remaining notes are on the crystal's structure and ground state.", "Without spin–orbit coupling, the gap in r²SCAN+rVV10 of a compound of Pb, Bi or Po can be far wider than the real one, as it is in PbTe and Bi₂Te₃.", "With spin–orbit coupling a gap in r²SCAN+rVV10 is usually too narrow, so it needn't be nearer the real one than the gap without."], "structure": {"cell": {"a": 4.475, "c": 7.311}, "sites": [["Ca", "1a", 0, 0, 0], ["Mg", "1b", "1/3", "2/3", 0.3309], ["Mg", "1c", "2/3", "1/3", 0.5899], ["Bi", "1b", "1/3", "2/3", 0.7403], ["P", "1c", "2/3", "1/3", 0.2336]], "relaxed_in": "r²SCAN+rVV10", "starting_structure": "a calculated one from the Open Quantum Materials Database"}, "values": {"powder_d_pm_per_V": 29.9, "largest_d_with_pump_and_harmonic_polarised_alike_pm_per_V": 39.7, "light_polarised_for_that_d": "along c", "d_pm_per_V": {"d33": -39.7, "d31": -17.9, "d22": 16.2}, "refractive_indices_for_light_polarised": {"across c": 2.968, "along c": 3.01}, "miller_ratio_pm_per_V": 0.061}, "ground_state": {"method": "r²SCAN+rVV10", "program": "dft", "energy_above_hull_meV_per_atom": 65, "magnetic_order": "none"}, "notes_on_the_results": {"notes": ["Miller's ratio is the powder's d over the cube of the mean linear susceptibility. The run bounds its own numerical error at 0.04 pm/V in an entry of d."]}, "run_times": {"this_property": ["r²SCAN DFPT Raman tensors and χ⁽²⁾ with their ground state (5 atoms, 100 k-points, 847-point k-mesh for the density and further k-points of its own for the field's response): 3.6 min on 16 vCPUs (AMD EPYC)."]}}